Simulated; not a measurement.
{"formula": "Cs2LiGaAs2", "space_group": "Ibam", "property": "orbital make-up of the electronic states", "method": {"name": "r²SCAN+rVV10, with Löwdin's projections of the states", "program": "our DFT code", "known_error": "In our tests on 61 crystals, our DFT code and VASP agreed within 0.05 eV on a centre and 1 point on a share nine times in ten, but another choice of orbitals often changes a share by 10 to 60% of itself, and typically moves a centre by 0.1 eV, or by 0.3 for an early metal's d and 0.7 for a metal's p."}, "notes": ["Our DFT code projects the states on free atoms' orbitals, made orthogonal by Löwdin's method, and our own script averages over energy, so counts and shares are approximate.", "A shell's centre is the mean energy of the middle 80% of its filled states, over all its element's atoms, and its marks are the means around their 10% and 90% points. Its count includes its share of the bonds, so a formally empty shell has one too.", "Energies are from the valence-band top, and states are counted down to −17 eV. A shell may have gaps between its marks, so its centre is a mean and needn't be a level. Weight in a distant band can pull a mark far out, and the centre too.", "The shares of the highest filled and the lowest empty state are means over any states that are degenerate with them. Those within 0.3 eV can differ, since a flatter band nearby can outweigh that state.", "The empty d shell of Cs isn't projected on, so the other atoms' shares take in part of that weight.", "These states are calculated without spin–orbit coupling, which would split Cs 5p.", "The remaining notes are on the crystal's structure and ground state.", "The gap in r²SCAN+rVV10 is typically 20 to 30% too narrow, by our tests."], "caution": "Some of these results are doubtful; see the notes after them.", "values": {"filled_shells": {"Cs 5p": {"electrons_per_atom": 5.9, "centre_eV": -9.55, "lower_mark_eV": -10.3, "upper_mark_eV": -9.0}, "Ga 4s": {"electrons_per_atom": 1.1, "centre_eV": -6.34, "lower_mark_eV": -11.4, "upper_mark_eV": -4.6}, "Ga 4p": {"electrons_per_atom": 1.9, "centre_eV": null, "lower_mark_eV": null, "upper_mark_eV": -1.3}, "As 4s": {"electrons_per_atom": 1.6, "centre_eV": -9.69, "lower_mark_eV": -11.4, "upper_mark_eV": -5.8}, "As 4p": {"electrons_per_atom": 4.3, "centre_eV": -1.54, "lower_mark_eV": -4.5, "upper_mark_eV": -0.3}}, "shares_within_0.3_eV_of_the_valence_band_top_percent": {"As 4p": 91, "Ga 4p": 1, "the rest": 8}, "shares_within_0.3_eV_of_the_conduction_band_bottom_percent": {"Ga 4s": 25, "As 4p": 21, "Ga 4p": 2, "As 4s": 1, "the rest": 50}, "shares_of_the_highest_filled_state_percent": {"As 4p": 95, "the rest": 5}, "shares_of_the_lowest_empty_state_percent": {"Ga 4s": 16, "As 4p": 14, "the rest": 70}}, "structure": {"cell": {"a": 6.477, "b": 16.477, "c": 6.437}, "sites": [["Cs", "8j", 0.2302, 0.1734, 0], ["Li", "4a", 0, 0, 0.25], ["Ga", "4b", 0.5, 0, 0.25], ["As", "8j", 0.2219, 0.4192, 0]], "relaxed_in": "r²SCAN+rVV10", "starting_structure": "a calculated one, made by putting other elements into a structure from the Materials Project or the Crystallography Open Database and relaxing it with the learned potential PET-OMat"}, "ground_state": {"method": "r²SCAN+rVV10", "program": "our DFT code", "energy_above_hull_meV_per_atom": 0, "magnetic_order": "none"}, "notes_on_the_results": {"notes": ["Part of Ga 4p lies far down, among the s bands, which pull its lower mark down to −10.6 eV, and can pull its centre too, which comes out at −4.54 eV, so neither is given as a value.", "The highest energy at which Cs 5p holds most of the states is −8.77 eV, and the next band begins 3.15 eV above that.", "The rest of the states lies in shells that aren't named, such as most elements' outer s, or in no orbital, as between the atoms. At the conduction-band bottom it is so large that the named shells are a poor description. Most metals' empty p shells aren't projected on, so their neighbours' counts and shares take in part of that weight."]}, "run_times": {"this_property": ["Our DFT code, r²SCAN+rVV10 single point with density of states (12 atoms, 5×5×5 k-mesh, 10×10×10 k-mesh for the density of states): 52 s on 16 vCPUs (Intel Xeon)."]}}